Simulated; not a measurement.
{"formula": "NdVO4", "space_group": "I4_1/amd", "property": "the gap and the moments in a hybrid functional", "method": {"name": "a hybrid functional, starting from the crystal as relaxed in r²SCAN", "program": "dft", "settings": {"hybrid": "B3LYP"}, "run_in": "B3LYP", "as_run": ["The DFT code calculated the crystal as relaxed in r²SCAN, with no atom moved, in B3LYP, which has 20% exact exchange at every range, with parameters fitted to molecules."], "in_general": "Bands and any moments are made self-consistent in the hybrid from the ground state's magnetic order, with atoms held and without spin–orbit coupling. The less a crystal screens, the more exact exchange it needs. In our tests against 125 nonmagnetic solids' measured gaps, HSE06 was mostly nearer where PBE0 gave under 5 eV, which averaged 0.5 too wide. PBE0 was nearer above. Beyond 6.5 eV both fell short. The DFT code gives the levels and the moments, and our own scripts find the band edges among them.", "caveats": ["The 4f electrons of Nd are held in the core, so these bands lack their levels, some of which may really lie inside a gap.", "Our PAW files hold the 4f electrons of Nd in the core, as those of a trivalent ion, so its 4f moments and levels are left out unless a method treats that shell by name."]}, "notes": ["The DFT code calculated the crystal as relaxed in r²SCAN, with no atom moved, in B3LYP, which has 20% exact exchange at every range, with parameters fitted to molecules.", "The 4f electrons of Nd are held in the core, so these bands lack their levels, some of which may really lie inside a gap."], "structure": {"origin_choice": 2, "cell": {"a": 7.362, "c": 6.437}, "sites": [["Nd", "4a", 0, 0.75, 0.125], ["V", "4b", 0, 0.25, 0.375], ["O", "16h", 0, 0.0708, 0.2062]], "relaxed_in": "r²SCAN", "starting_structure": "a measured one from the Crystallography Open Database"}, "values": {"band_gap_by_B3LYP_in_eV": 4.81}, "notes_on_the_results": {"notes": ["Band gap (B3LYP): 4.81 eV, direct, at Γ. r²SCAN's own gap is 3.38 eV, and direct."]}, "run_times": {"this_calculation": ["B3LYP single point with band energies (12 atoms, 3×3×3 k-mesh, bands at 5 k-points): 27 s on 16 vCPUs (AMD EPYC)."]}}